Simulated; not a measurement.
{"formula": "Ca3Ni3Ga8", "space_group": "Immm", "property": "electric field gradients and quadrupole couplings", "method": {"name": "r²SCAN", "program": "our DFT code", "known_error": "In our tests on 74 crystals, 83 quadrupole couplings of various elements lay typically 10% from the measured ones, and within 25% four times in five, though small ones can be far off."}, "notes": ["The gradients are for atoms at rest. Vzz is the tensor's principal value of largest size. A coupling is the size of eQVzz/h, for the isotope's tabulated quadrupole moment Q (Stone, IAEA, INDC(NDS)-0833, 2021). A site's number counts its element's sites in the structure's order."], "caution": "Some of these results are doubtful; see the notes after them.", "structure": {"cell": {"a": 4.154, "b": 9.671, "c": 12.177}, "sites": [["Ca", "2a", 0, 0, 0], ["Ca", "4i", 0, 0, 0.3216], ["Ni", "2d", 0.5, 0, 0.5], ["Ni", "4h", 0, 0.2249, 0.5], ["Ga", "8l", 0, 0.2904, 0.1142], ["Ga", "8l", 0, 0.3576, 0.3312]], "relaxed_in": "r²SCAN", "starting_structure": "a calculated one from the Alexandria database"}, "values": {"sites": {"Ca1": {"Vzz_1e21_V_per_m2": -1.35, "asymmetry": 0.84, "isotope": "43Ca", "quadrupole_coupling_size_MHz": 1.34, "highest_NQR_line_MHz": 0.265}, "Ca2": {"Vzz_1e21_V_per_m2": 0.99, "asymmetry": 0.58, "isotope": "43Ca", "quadrupole_coupling_size_MHz": 0.979, "highest_NQR_line_MHz": 0.202}, "Ni1": {"Vzz_1e21_V_per_m2": -0.87, "asymmetry": 0.84, "isotope": "61Ni", "quadrupole_coupling_size_MHz": 3.41, "highest_NQR_line_MHz": 1.89}, "Ni2": {"Vzz_1e21_V_per_m2": null}, "Ga1": {"Vzz_1e21_V_per_m2": 3.5, "asymmetry": 0.75, "Vzz_axis": "towards a neighbouring Ga", "isotope": "69Ga", "quadrupole_coupling_size_MHz": 14.5, "highest_NQR_line_MHz": 7.89}, "Ga2": {"Vzz_1e21_V_per_m2": -7.03, "asymmetry": 0.71, "Vzz_axis": "towards a neighbouring Ni", "isotope": "69Ga", "quadrupole_coupling_size_MHz": 29.1, "highest_NQR_line_MHz": 15.7}}}, "ground_state": {"method": "r²SCAN", "program": "our DFT code", "energy_above_hull_meV_per_atom": 66, "magnetic_order": "none"}, "notes_on_the_results": {"notes": ["In 10²¹ V/m², Vzz comes out as +0.54 (asymmetry 0.95) at Ni2. That isn't given as a value, since it changes much with the k-points.", "By Löwdin's projections, Ga1's p orbital along the axis of Vzz holds 0.74 electrons, and the two across it 0.85 each on average; Ga2's p orbital along the axis of Vzz holds 0.83 electrons, and the two across it 0.70 each on average. These counts move charge from anions to cations, so they compare only between sites with like neighbours, and to about 0.03 electron. In our tests an imbalance of under 0.2 electron followed the gradient poorly.", "The gradient at Ni1 is less sure than the known error says. In our repeats of gradients over 0.3 × 10²¹ V/m² that passed our other checks, our DFT code's and VASP's sizes differed by over a quarter at 17 of 48 sites of Ni and 12 of 44 of Ir, against 4% of all others.", "At Ca1, Ca2 and Ni1, a coarser mesh of k-points may change the gradient by up to a quarter, or by 0.04 × 10²¹ V/m² where it is small.", "Where the asymmetry is near 1, Vzz's sign and axis say little."]}, "run_times": {"this_property": ["Our DFT code, r²SCAN single point with electric field gradients, 2 runs (14 atoms): 24 s (375 k-points) and 45 s (768 k-points) on 16 vCPUs (Intel Xeon).", "Our DFT code, r²SCAN single point (14 atoms, 375 k-points): 51 s on 16 vCPUs (Intel Xeon).", "Together these used 32 vCPU-minutes."]}}